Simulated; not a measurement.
{"formula": "YAuS2", "space_group": "R-3m", "property": "point defect", "of": {"defect": "interstitial Au"}, "method": {"name": "HSE06 supercell at one k-point, with the atoms held where r²SCAN+rVV10 left them after a search in PBEsol, and corrected for its size", "program": "VASP 6.6.1, with our DFT code for the band gap and the permittivities, and pydefect 0.10.1 for the correction"}, "notes": ["Charges from +3 to −1 were calculated, in a supercell of 48 atoms whose images lie 11.2 Å apart. There, at one mean-value k-point, away from Γ, VASP relaxed 13 defect structures with PBEsol, and then, with r²SCAN+rVV10, the best at each charge that the defect held. A relaxation stops, often at its first step in the second functional, once it is predicted to gain under 4 meV more in the first or 8 meV in the second, and that gain is counted. One that runs out of steps may have up to 50 meV left. The size correction (after Kumagai and Oba) uses a static permittivity of 9.0 to 10.0 by axis.", "Where Au has a partly filled d or f shell, its levels are less sure, since its structures and spins come from semilocal functionals, and a hybrid too can misplace such a shell.", "Only its likeliest places were calculated, so a lower one may have been missed. Only the nearest neighbours are listed, so longer bonds may be left out.", "The remaining notes are on the crystal's structure and ground state.", "The gap in r²SCAN+rVV10 is typically 20 to 30% too narrow, by our tests.", "With spin–orbit coupling a gap in r²SCAN+rVV10 is usually too narrow, so it needn't be nearer the real one than the gap without."], "caution": "Some of these results are doubtful; see the notes after them.", "values": {"host_band_gap_eV": 2.76, "stable_charges": null, "transition_levels": [{"charges": "+1/-1", "above_valence_band_eV": null, "below_conduction_band_eV": null}]}, "structure": {"cell": {"a": 4.06, "c": 22.081}, "sites": [["Y", "3a", 0, 0, 0], ["Au", "3b", 0, 0, 0.5], ["S", "6c", 0, 0, 0.3968]], "relaxed_in": "r²SCAN+rVV10", "starting_structure": "a calculated one from the Alexandria database"}, "ground_state": {"method": "r²SCAN+rVV10", "program": "our DFT code", "energy_above_hull_meV_per_atom": 78, "magnetic_order": "none"}, "notes_on_the_results": {"notes": ["VASP then ran HSE06 on four of the defect's structures and on the perfect cell, with the atoms held. Those are the states that were stable in r²SCAN or might become so, with any other spin that lay lowest in PBEsol but that neither of the two could hold, and the hybrid hasn't tested any other charge. The valence-band top is the perfect cell's highest level, moved by r²SCAN's step from its k-point to the true top, and the gap of 2.8 eV is HSE06's by our DFT code. These values leave out spin–orbit coupling, which narrows the ground state's gap by 0.18 eV.", "As the Fermi level rises through the gap, the defect's charge seems to go from +1 to −1. (+1/−1) isn't settled: at a charge of 0, the study in r²SCAN, with self-interaction taken out, traps its electron, and the hybrid binds it less than that study does, and by under 0.6 eV if at all, on a structure from that study. Whatever that state's energy, the charges +1 and −1 cross 2.06 eV above the valence-band top and 0.70 eV below the conduction-band bottom, so the donor level is at least that deep. The charge of −1 may not be stable at all, since the state at a charge of 0 may lie lower.", "Counting from the valence-band top, the study from r²SCAN+rVV10's energies, in the same gap, has (+1/0) at 1.76 eV; (0/−1) unsettled at 1.98 eV. That study's energy at a charge of 0 isn't plain r²SCAN's, whose self-interaction tends to spread a carrier. The trapped electron's energy is taken from its orbital, as calculated in the same structure without that carrier. Not all of that study's levels are settled.", "At a charge of +1, it has 3 S at 2.55 to 2.58 Å and 3 Au at 2.85 Å. At a charge of −1, it has 2 S at 2.38 to 2.46 Å and 2 Au at 2.56 to 2.62 Å, and 2 Au atoms have moved 1.4 to 1.5 Å off their sites.", "With self-interaction taken out, the study in r²SCAN traps an electron 1.00 eV from the conduction-band bottom, at a charge of 0. Methods can differ by half an eV or more on such a carrier, even on one structure.", "These further numbers aren't settled. A state at a charge of 0 isn't counted, since a carrier is bound less than in r²SCAN with its self-interaction taken out. If it is counted, then by HSE06's own states, at +1, 0 and −1, the metastable (+1/0) lies 0.55 eV below the conduction-band bottom.", "HSE06 often makes so wide a gap too narrow, by a few tenths of an eV or, in the widest, by over 2 eV, so levels may lie further from one edge or both than is given, and one just inside the true gap may be missed.", "The remaining notes are on the crystal's structure and ground state.", "Another structure of this formula, one built by analogy with a form of YCuS₂, in space group Pnma, lies 37 meV per atom below the crystal."], "on_the_method": {"known_error": "This sort of defect wasn't checked systematically, but donors' levels deeper than 0.1 eV were 0.3 eV from measured ones on average, and anion vacancies' 0.5 eV."}}, "run_times": {"this_property": ["Our DFT code, r²SCAN single point, 2 runs (4 atoms): 4 s (100 k-points) and 7 s (400 k-points) on 4 vCPUs (AMD EPYC).", "Our DFT code, r²SCAN single point with band energies, 4 runs (4 atoms): from 5 s (100 k-points, bands at 18 k-points) to 7 s (196 k-points, bands at 4 k-points) on 4 vCPUs, summing to 24 s.", "Our DFT code, HSE06 single point with band energies (4 atoms, 100 k-points, bands at 4 k-points): 24 s on 16 vCPUs (Intel Xeon).", "Our DFT code, r²SCAN DFPT Γ-point phonons, permittivity and Born charges with their ground state (4 atoms, 196 k-points, further k-points of its own for the field's response): 47 s on 4 vCPUs (Intel Xeon).", "pydefect, finite-size charge corrections, 25 runs: 2 to 3 s each on 4 vCPUs (AMD EPYC), summing to 58 s.", "Its runs, timed or not, include those on the perfect crystal, and the semilocal search for the defect's structures."]}}